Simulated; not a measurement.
{"formula": "CaCo6Ge6", "space_group": "Immm", "property": "magnetic ground state among collinear orders", "method": {"name": "r²SCAN", "program": "dft", "known_error": "On metals of V to Ni other than oxides and halides in our tests, it told rightly whether a magnet has a net moment or is an antiferromagnet in 82 of 96, made strong magnets' net moments 14% too large on average, and gave moments to 13 of 22 that have no magnetic order. Its competing phases and elements may have used any of our builds. Put on one zero, their energies agreed within 0.13 meV per atom in nine of ten, but about one magnetic run in fifty ended in another state."}, "notes": ["The moments are spins alone, and a site's is that within a sphere whose radius is about 0.4 of its atom's shortest bond.", "A label such as Co1 counts that element's sites, in the structure's order.", "r²SCAN puts the magnetic metals Cr, Fe and Co too low in energy beside many of their compounds, so one that has been made can seem unstable, most of all where that element is among its competing phases.", "Plain r²SCAN's moments in the antiferromagnetic metals that we tested were about right where the measured ones are large, but 1 to 2 μB too high where those are about 2 μB or less. Plain r²SCAN also gives moments, small or large, to many metals that have no magnetic order."], "caution": "Some of these results are doubtful; see the notes after them.", "structure": {"cell": {"a": 5.024, "b": 7.869, "c": 8.865}, "sites": [["Ca", "2a", 0, 0, 0], ["Co", "4h", 0, 0.2444, 0.5], ["Co", "8k", 0.25, 0.25, 0.25], ["Ge", "4g", 0, 0.345, 0], ["Ge", "4i", 0, 0, 0.3354], ["Ge", "4j", 0.5, 0, 0.1673]], "relaxed_in": "r²SCAN", "starting_structure": "a calculated one from the Alexandria database"}, "values": {"magnetic_order": "antiferromagnetic", "kind_of_order_is_decided_in_this_method": true, "net_moment_μB_per_formula_unit": 0.0, "site_moments_μB": {"Co1": [1.11, -1.11], "Co2": [1.05, -1.05]}, "list_of_orders": [{"order": "the ground state's order (spins opposed in all of the Co1–Co2 pairs at 2.54 Å, none of the Co2–Co2 pairs at 2.55 Å and all of the Co1–Co1 pairs at 3.87 Å)", "energy_meV_per_magnetic_atom": -39}, {"order": "spins opposed in half of the Co1–Co2 pairs at 2.54 Å, all of the Co2–Co2 pairs at 2.55 Å and all of the Co1–Co1 pairs at 3.87 Å", "energy_meV_per_magnetic_atom": -38}, {"order": "spins opposed in none of the Co1–Co2 pairs at 2.54 Å, none of the Co2–Co2 pairs at 2.55 Å and all of the Co1–Co1 pairs at 3.87 Å", "energy_meV_per_magnetic_atom": -27}, {"order": "parallel spins", "energy_meV_per_magnetic_atom": 0}]}, "ground_state": {"method": "r²SCAN", "program": "dft", "energy_above_hull_meV_per_atom": 67}, "notes_on_the_results": {"notes": ["By their coarse meshes of k-points, the list's energies can be several meV off.", "Spins are parallel out to 2.51 Å, and opposed in all of the Co1–Co2 pairs at 2.55 Å. The spins form alternating (012) layers, 1.9 Å apart.", "This is the lowest state found from 19 collinear starts. The list's distances and energies, per Co, are from rougher runs with fewer k-points, on the structure relaxed from parallel spins. With the two compared states relaxed and with the full k-points, this state lies 43 meV per Co below parallel spins. The list leaves out further states, from −23 up."]}}